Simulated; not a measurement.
{"formula": "Li5AlO4", "space_group": "Pbca", "property": "electric field gradients and quadrupole couplings", "method": {"name": "r²SCAN", "program": "dft", "known_error": "In our tests on 74 crystals, 83 quadrupole couplings of various elements lay typically 10% from the measured ones, and within 25% four times in five, though small ones can be far off."}, "notes": ["The gradients are for atoms at rest. Vzz is the tensor's principal value of largest size. A coupling is the size of eQVzz/h, for the isotope's tabulated quadrupole moment Q (Stone, IAEA, INDC(NDS)-0833, 2021). A site's number counts its element's sites in the structure's order.", "The remaining notes are on the crystal's structure and ground state.", "The gap in r²SCAN is typically 20 to 30% too narrow, by our tests."], "caution": "Some of these results are doubtful; see the notes after them.", "structure": {"cell": {"a": 8.909, "b": 9.066, "c": 9.032}, "sites": [["Li", "8c", 0.0992, 0.1445, 0.1269], ["Li", "8c", 0.1026, 0.6589, 0.8816], ["Li", "8c", 0.1315, 0.621, 0.1466], ["Li", "8c", 0.1384, 0.1018, 0.3856], ["Li", "8c", 0.1669, 0.6196, 0.6058], ["Al", "8c", 0.1162, 0.123, 0.8559], ["O", "8c", 0.0005, 0.2425, 0.9632], ["O", "8c", 0.0061, 0.5104, 0.7474], ["O", "8c", 0.2321, 0.243, 0.7519], ["O", "8c", 0.2387, 0.038, 0.9855]], "relaxed_in": "r²SCAN", "starting_structure": "a calculated one from the Materials Project"}, "values": {"sites": {"Li1": {"Vzz_1e21_V_per_m2": 0.188, "asymmetry": 0.27, "isotope": "7Li", "quadrupole_coupling_size_MHz": 0.181, "highest_NQR_line_MHz": 0.092}, "Li2": {"Vzz_1e21_V_per_m2": 0.179, "asymmetry": 0.92, "isotope": "7Li", "quadrupole_coupling_size_MHz": 0.173, "highest_NQR_line_MHz": 0.098}, "Li3": {"Vzz_1e21_V_per_m2": -0.096, "asymmetry": 0.74, "isotope": "7Li", "quadrupole_coupling_size_MHz": 0.093, "highest_NQR_line_MHz": 0.05}, "Li4": {"Vzz_1e21_V_per_m2": -0.17, "asymmetry": 0.05, "isotope": "7Li", "quadrupole_coupling_size_MHz": 0.164, "highest_NQR_line_MHz": 0.082}, "Li5": {"Vzz_1e21_V_per_m2": 0.24, "asymmetry": 0.84, "isotope": "7Li", "quadrupole_coupling_size_MHz": 0.236, "highest_NQR_line_MHz": 0.131}, "Al": {"Vzz_1e21_V_per_m2": -1.33, "asymmetry": 0.41, "Vzz_axis": "at 16° to its shortest bond (to O)", "isotope": "27Al", "quadrupole_coupling_size_MHz": 4.72, "highest_NQR_line_MHz": 1.37}, "O1": {"Vzz_1e21_V_per_m2": 1.56, "asymmetry": 0.39, "isotope": "17O", "quadrupole_coupling_size_MHz": 0.968, "highest_NQR_line_MHz": 0.282}, "O2": {"Vzz_1e21_V_per_m2": 1.78, "asymmetry": 0.12, "isotope": "17O", "quadrupole_coupling_size_MHz": 1.1, "highest_NQR_line_MHz": 0.329}, "O3": {"Vzz_1e21_V_per_m2": 1.82, "asymmetry": 0.17, "isotope": "17O", "quadrupole_coupling_size_MHz": 1.13, "highest_NQR_line_MHz": 0.336}, "O4": {"Vzz_1e21_V_per_m2": 2.19, "asymmetry": 0.4, "isotope": "17O", "quadrupole_coupling_size_MHz": 1.36, "highest_NQR_line_MHz": 0.396}}}, "ground_state": {"method": "r²SCAN", "program": "dft", "energy_above_hull_meV_per_atom": 0, "magnetic_order": "none"}, "notes_on_the_results": {"notes": ["By Löwdin's projections, Al's p orbital along the axis of Vzz holds 0.48 electrons, and the two across it 0.46 each on average. These counts move charge from anions to cations, so they compare only between sites with like neighbours, and to about 0.03 electron. In our tests an imbalance of under 0.2 electron followed the gradient poorly.", "Where the asymmetry is near 1, Vzz's sign and axis say little."]}, "run_times": {"this_property": ["r²SCAN single point with electric field gradients (80 atoms, 54 k-points): 17 s on 16 vCPUs (AMD EPYC).", "r²SCAN single point (80 atoms, 54 k-points): 34 s on 16 vCPUs (AMD EPYC).", "Together these used 14 vCPU-minutes."]}}